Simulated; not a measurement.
{"formula": "MoIr2Si3", "space_group": "Pmc2_1", "property": "optical response and colour of a metal", "method": {"name": "r²SCAN", "program": "dft", "known_error": "In our tests on 21 metals, its reflectance near 633 nm missed the measured one by 4 percentage points in the median, but by 19 to 28 in copper, TiN and AuAl₂, and in an earlier test by 38 in VN."}, "notes": ["The spectrum is that of independent particles, without local fields or spin–orbit coupling. The free electrons' damping isn't calculated, but taken as 0.1 eV. The transitions between bands are smeared by 0.1 eV, and their lifetimes, which would smooth peaks and dips, are left out.", "A reflectance is a flat surface's at normal incidence, and the colour is that of its mirror reflection in daylight. They and ε are means over polarisations. The film is free-standing and has that mean ε, and the sunlight is AM1.5G. The sphere is far smaller than the wavelength, and a value for a range is a mean over photon energy.", "The lowest plasmon is taken as the first energy at which ε₁ rises through zero with an ε₂ under 2, or under 5 if that zero is sharp. The strongest peak of energy loss can lie far higher. Over 8 eV ε₁ often grazes zero, so the plasmon can be many eV wide, and another zero could have counted. Its energy hasn't been tested against measurement."], "structure": {"cell": {"a": 3.433, "b": 9.272, "c": 5.45}, "sites": [["Mo", "2a", 0, 0.1028, 0], ["Ir", "2a", 0, 0.2159, 0.4951], ["Ir", "2b", 0.5, 0.4757, 0.4967], ["Si", "2a", 0, 0.3787, 0.8286], ["Si", "2b", 0.5, 0.0689, 0.6634], ["Si", "2b", 0.5, 0.284, 0.1797]], "relaxed_in": "r²SCAN", "starting_structure": "a calculated one from the Alexandria database"}, "values": {"unscreened_plasma_energy_of_free_electrons_eV": 3.3, "least_unscreened_plasma_energy_over_polarisations_eV": 1.93, "polarisation_of_plasmon_and_onset": "along a", "lowest_plasmon_eV": 22.27, "interband_onset_eV": null, "reflectance_percent": {"450 nm": 39, "550 nm": 40, "633 nm": 43, "650 nm": 44}, "permittivity_at_633_nm": {"ε1": 3.9, "ε2": 14}, "interband_ε2": {"0.5 eV": 51, "0.75 eV": 41, "1 eV": 26, "1.25 eV": 20, "1.5 eV": 17, "2 eV": 13, "3 eV": 12, "5 eV": 13}, "colour_CIELAB": {"L*": 70, "a*": 1, "b*": 1, "C*": 2}, "sunlight_absorbed_by_an_opaque_piece_percent": 50, "daylight_through_a_10_nm_film_percent": 34, "width_of_hyperbolic_range_eV": 0.0, "absorption_of_a_small_sphere_in_water_um2_per_um3": {"400 to 700 nm": 13, "700 to 1350 nm": 7.1}, "mean_interband_ε2_from_800_to_2500_nm": 29}, "ground_state": {"method": "r²SCAN", "program": "dft", "energy_above_hull_meV_per_atom": 105, "magnetic_order": "none"}, "notes_on_the_results": {"notes": ["The free electrons' plasma energy is 3.30 eV (4.7 along a, 1.9 along b and 2.7 along c). The plasmon is given for light polarised along a, where the crystal conducts best. That polarisation's ε₁ first rises through zero at 1.50 eV, but with an ε₂ of 11 that is too damped to count as a plasmon. The lowest zero that is sharp, or has little loss, is the plasmon at 22.27 eV.", "Up to 8 eV, the mean ε₂ of the transitions between bands has a local peak of 14 at 4.5 eV. For light polarised along a, the ε₂ of the transitions between bands is already over 1 at 0.3 eV, the lowest energy that is looked at, so no onset is given. A clear window, in which it stays under 1 just above the plasmon, is looked for only where the plasmon lies under 5 eV.", "At 633 nm, by axis, ε is 3.9 + 11i along a, 4.4 + 18i along b and 3.3 + 12i along c. Depending on the polarisation, it reflects 38% along a, 49% along b and 42% along c, a contrast of 10 points by the unrounded values.", "The absorption of a small sphere of it in water has no strong, clear peak between 0.5 and 5 eV, but rises to 33 μm² per μm³ by 5 eV. The sphere's plasmon needs ε₁ near −3.5 and a small ε₂.", "From 6.27 eV to 7.14 eV, ε₁ is negative for one polarisation and positive for another, and that is the widest of several such stretches. But to count as hyperbolic it has to be larger in size than ε₂ in both, and no such range is 0.05 eV wide. Within that stretch it comes nearest at 6.86 eV, where ε is −1.2 + 11i along a, −0.18 + 11i along b and 1.4 + 12i along c."]}, "run_times": {"this_property": ["r²SCAN single point with independent-particle optics (12 atoms, 352 k-points, 176-point k-mesh for the optics, 146 bands, k·p interpolation between the k-points): 4.0 min on 4 vCPUs (Intel Xeon)."]}}